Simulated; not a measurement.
{"formula": "Sr6Rh5O15", "space_group": "R32", "property": "a calculation that gave no result", "of": {"calculation": "a core-hole calculation", "settings": {"element": "Rh", "functional": "hse06"}}, "method": {"name": "a core-hole calculation in HSE06, for the crystal as relaxed in r²SCAN", "program": "dft"}, "notes": ["The remaining notes are on the crystal's structure and ground state.", "r²SCAN can choose the wrong magnetic order, or give one to a crystal that really has none."], "caution": "The crystal's structure or ground state is in some doubt; see the notes after the results.", "structure": {"cell": {"a": 9.666, "c": 13.062}, "sites": [["Sr", "9d", 0.6443, 0, 0], ["Sr", "9e", 0.3187, 0, 0.5], ["Rh", "3a", 0, 0, 0], ["Rh", "6c", 0, 0, 0.2083], ["Rh", "6c", 0, 0, 0.4029], ["O", "9e", 0.8361, 0, 0.5], ["O", "18f", 0.0177, 0.1744, 0.6917], ["O", "18f", 0.043, 0.872, 0.1073]], "relaxed_in": "r²SCAN", "starting_structure": "a calculated one from the Materials Project"}, "ground_state": {"method": "r²SCAN", "program": "dft", "energy_above_hull_meV_per_atom": 0, "magnetic_order": "antiferromagnetic"}, "notes_on_the_results": {"notes": ["The electrons did not reach self-consistency.", "The remaining notes are on the crystal's structure and ground state.", "In its magnetic order, a distortion shifts atoms by up to 0.04 Å, which is averaged out in the structure that is given.", "Without a U, the gap in r²SCAN of a compound with moments on an open d shell can be several times too narrow.", "The ground state leaves out spin–orbit coupling, which is strong on Rh, and can change or remove the moments, and with them the order and any gap."]}, "run_times": {"this_calculation": ["HSE06 single point (52 atoms, 16 k-points, spin-polarised): 3.3 min on 16 vCPUs (Intel Xeon).", "PBEsol+U DFPT permittivity and Born charges with their ground state (52 atoms, 48 k-points, further k-points of its own for the field's response, spin-polarised): 9.4 min on 16 vCPUs (Intel Xeon).", "pydefect, image-charge correction: 1 s on 4 vCPUs (AMD EPYC).", "HSE06 ΔSCF core-level binding energy from a ground state and a core-hole run (104 atoms, 8 k-points, spin-polarised): 1.8 h on 32 vCPUs (Intel Xeon).", "HSE06 ΔSCF core-level binding energy from a ground state and a core-hole run, with its SCF unconverged (104 atoms, 8 k-points, spin-polarised): 2.8 h on 32 vCPUs (Intel Xeon).", "Together these used 154 vCPU-hours."]}}